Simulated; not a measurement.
{"formula": "Cu5CrCl12", "space_group": "C2/m", "property": "electric field gradients and quadrupole couplings", "method": {"name": "r²SCAN+U+rVV10 (U = 3 eV on Cu and 1 eV on Cr)", "program": "dft", "known_error": "In our tests on 74 crystals, none a known magnet or with a U, 83 quadrupole couplings lay typically 10% from the measured ones, but small ones can be far off, and in four salts with nearly degenerate d orbitals Fe's Mössbauer splittings were mostly 1.6 to 3 times too large."}, "notes": ["The gradients are for atoms at rest. Vzz is the tensor's principal value of largest size. A coupling is the size of eQVzz/h, for the isotope's tabulated quadrupole moment Q (Stone, IAEA, INDC(NDS)-0833, 2021). A site's number counts its element's sites in the structure's order.", "The remaining notes are on the crystal's structure and ground state.", "In our tests on five chlorides and bromides, the gap in r²SCAN with a U was up to 1.5 eV too narrow.", "r²SCAN+U+rVV10 can choose the wrong magnetic order, or give one to a crystal that really has none."], "caution": "The crystal's structure or ground state is in some doubt; see the notes after the results.", "values": {"sites": {"Cu1": {"Vzz_1e21_V_per_m2": -14.6, "asymmetry": 0.06, "Vzz_axis": "at 90° to its shortest bond (to Cl)", "isotope": "63Cu", "quadrupole_coupling_size_MHz": 77.8, "highest_NQR_line_MHz": 38.9}, "Cu2": {"Vzz_1e21_V_per_m2": -14.4, "asymmetry": 0.06, "Vzz_axis": "at 90° to its shortest bond (to Cl)", "isotope": "63Cu", "quadrupole_coupling_size_MHz": 76.4, "highest_NQR_line_MHz": 38.2}, "Cu3": {"Vzz_1e21_V_per_m2": -6.13, "asymmetry": 0.09, "Vzz_axis": "at 88° to its shortest bond (to Cl)", "isotope": "63Cu", "quadrupole_coupling_size_MHz": 32.6, "highest_NQR_line_MHz": 16.3}, "Cr": {"Vzz_1e21_V_per_m2": 3.24, "asymmetry": 0.08, "isotope": "53Cr", "quadrupole_coupling_size_MHz": 11.7, "highest_NQR_line_MHz": 5.87}, "Cl1": {"Vzz_1e21_V_per_m2": 6.59, "asymmetry": 0.54, "isotope": "35Cl", "quadrupole_coupling_size_MHz": 13.0, "highest_NQR_line_MHz": 6.82}, "Cl2": {"Vzz_1e21_V_per_m2": -10.2, "asymmetry": 0.54, "isotope": "35Cl", "quadrupole_coupling_size_MHz": 20.1, "highest_NQR_line_MHz": 10.5}, "Cl3": {"Vzz_1e21_V_per_m2": -8.54, "asymmetry": 0.52, "isotope": "35Cl", "quadrupole_coupling_size_MHz": 16.9, "highest_NQR_line_MHz": 8.81}, "Cl4": {"Vzz_1e21_V_per_m2": -10.3, "asymmetry": 0.41, "isotope": "35Cl", "quadrupole_coupling_size_MHz": 20.4, "highest_NQR_line_MHz": 10.5}}}, "structure": {"cell": {"a": 6.47, "b": 10.039, "c": 11.81, "beta": 102.99}, "sites": [["Cu", "2a", 0, 0, 0], ["Cu", "4g", 0, 0.3329, 0], ["Cu", "4h", 0, 0.1689, 0.5], ["Cr", "2d", 0, 0.5, 0.5], ["Cl", "4i", 0.1358, 0, 0.3938], ["Cl", "4i", 0.3299, 0, 0.8816], ["Cl", "8j", 0.0831, 0.3361, 0.3779], ["Cl", "8j", 0.1685, 0.1668, 0.1189]], "relaxed_in": "r²SCAN+U+rVV10 (U = 3 eV on Cu and 1 eV on Cr)", "starting_structure": "a calculated one from the Alexandria database"}, "ground_state": {"method": "r²SCAN+U+rVV10", "program": "dft", "energy_above_hull_meV_per_atom": 15, "magnetic_order": "antiferromagnetic"}, "notes_on_the_results": {"notes": ["By Löwdin's projections, Cu1's d orbitals hold 9.43 electrons, and dxy + dx²−y² − (dxz + dyz)/2 − dz² is −0.53, with z along the axis of Vzz; Cu2's d orbitals hold 9.43 electrons, and dxy + dx²−y² − (dxz + dyz)/2 − dz² is −0.53, with z along the axis of Vzz; Cu3's d orbitals hold 9.66 electrons, and dxy + dx²−y² − (dxz + dyz)/2 − dz² is −0.30, with z along the axis of Vzz. These counts move charge from anions to cations, so they compare only between sites with like neighbours, and to about 0.03 electron. A positive imbalance makes Vzz more positive, but uneven p orbitals, which aren't counted, often outweigh it.", "The gradients are those of the magnetic state, whose order, uneven filling of the orbitals or slight distortion can give a site a gradient or an asymmetry that the structure's symmetry forbids. Where it makes a site's atoms differ, the largest is given. Vzz runs from −8.54 to −8.08 at Cl3. An NQR line leaves out the hyperfine field of that order, which would split it.", "The remaining notes are on the crystal's structure and ground state.", "In its magnetic order, a distortion shifts atoms by up to 0.01 Å, which is averaged out in the structure that is given.", "The electrons with a U may settle in several states, and this is the lowest that a search found in this cell."]}, "run_times": {"this_property": ["r²SCAN+U+rVV10 single point with electric field gradients (36 atoms, 64 k-points, spin-polarised): 2.3 min on 16 vCPUs (Intel Xeon).", "r²SCAN+U+rVV10 single point (36 atoms, 64 k-points, spin-polarised): 3.5 min on 16 vCPUs (Intel Xeon).", "Together these used 92 vCPU-minutes."]}}